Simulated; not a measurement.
{"formula": "Bi4O3(BO3)2", "space_group": "P2_1/c", "property": "relaxed structure and ground state", "method": {"name": "BLYP", "program": "dft", "in_general": "The crystal is relaxed with density functional theory in a plane-wave PAW code, using BLYP, a GGA functional, with spin. DFT starts from a learned potential's guess (PET-MAD or PET-OMat) where that lies near the starting structure, and from the starting structure too where the guess goes far. A few collinear magnetic orders are tried wherever a moment survives, and the relaxation keeps the starting symmetry unless such an order lowers it. All this is at 0 K, for perfectly ordered crystals, without zero-point energy, spin–orbit coupling, a Hubbard U or long-range dispersion forces.", "caveats": ["Spin–orbit coupling, which is left out, may narrow this gap. In our tests on 266 insulators with bismuth, pooled over methods from PBE and r²SCAN to hybrids and G₀W₀, it took 0.45 eV off the gap in the median, and up to 1.7."]}, "values": {"volume_Å3_per_atom": 14.84, "density_g_per_cm3": 7.47, "formation_energy_eV_per_atom": -1.684, "band_gap_eV": 2.8, "least_direct_gap_eV": 2.8, "magnetic_order": "none"}, "structure": {"cell": {"a": 11.448, "b": 6.835, "c": 11.38, "beta": 89.78}, "sites": [["Bi", "4e", 0.002, 0.0838, 0.1572], ["Bi", "4e", 0.1555, 0.5734, 0.0186], ["Bi", "4e", 0.3029, 0.0605, 0.9896], ["Bi", "4e", 0.4958, 0.0147, 0.3483], ["B", "4e", 0.2548, 0.2426, 0.7658], ["B", "4e", 0.2746, 0.7394, 0.2448], ["O", "4e", 0.0002, 0.6037, 0.8955], ["O", "4e", 0.115, 0.5963, 0.5041], ["O", "4e", 0.1606, 0.6785, 0.2198], ["O", "4e", 0.1831, 0.2342, 0.8662], ["O", "4e", 0.212, 0.1848, 0.1608], ["O", "4e", 0.3092, 0.7155, 0.8575], ["O", "4e", 0.3521, 0.7519, 0.6491], ["O", "4e", 0.3676, 0.1756, 0.7802], ["O", "4e", 0.4213, 0.1564, 0.5116]], "relaxed_in": "BLYP", "starting_structure": "a measured one from the Crystallography Open Database", "before_relaxation": {"space_group": "P2_1/c", "cell": {"a": 11.107, "b": 6.627, "c": 11.044, "beta": 91.04}, "sites": [["Bi", "4e", 0.0022, 0.0768, 0.1592], ["Bi", "4e", 0.157, 0.5622, 0.0187], ["Bi", "4e", 0.3053, 0.0476, 0.9915], ["Bi", "4e", 0.492, 0.0177, 0.3469], ["B", "4e", 0.2514, 0.2352, 0.7668], ["B", "4e", 0.2712, 0.742, 0.2476], ["O", "4e", 0.0024, 0.6053, 0.8942], ["O", "4e", 0.1194, 0.6055, 0.502], ["O", "4e", 0.16, 0.6795, 0.2197], ["O", "4e", 0.1788, 0.2291, 0.8674], ["O", "4e", 0.2108, 0.1861, 0.1593], ["O", "4e", 0.3112, 0.7092, 0.8597], ["O", "4e", 0.353, 0.7461, 0.6465], ["O", "4e", 0.3642, 0.1565, 0.7818], ["O", "4e", 0.4203, 0.1528, 0.5125]]}}, "measured": ["Measured at an unlisted temperature: a = 11.107 Å, b = 6.627 Å, c = 11.044 Å and β = 91.04° (Hyman and Perloff, Acta Crystallographica B, 1972; COD 2105402). The relaxed volume is 9.6% larger. In the measured cell, the relaxed fractional coordinates put every atom within 0.14 Å of its measured place."], "notes_on_the_results": {"notes": ["Relaxed Bi₄O₃(BO₃)₂: space group P2_1/c, 60 atoms in the primitive cell, 14.84 Å³ per atom, 7.47 g/cm³", "Neighbours: Bi1 has 7 O (5 at 2.22 to 2.50 and 2 at 3.00 to 3.05 Å) [2 more O at 3.39 to 3.40 Å]. Bi2 has 7 O (4 at 2.28 to 2.40 and 3 at 2.72 to 2.95 Å) [1 more O at 3.18 Å]. Bi3 has 7 O at 2.30 to 2.86 Å. Bi4 has 6 O at 2.20 to 2.69 Å. B1 and B2 have 3 O at 1.38 to 1.41 Å. O1 has 4 Bi (3 at 2.22 to 2.36 and 1 at 3.00 Å). O2 has 4 Bi at 2.28 to 2.49 Å. O3 and O5 have 1 B at 1.38 to 1.40 Å and 2 Bi at 2.36 to 2.50 Å. O4 has 1 B at 1.41 Å and 2 Bi at 2.30 and 2.91 Å. O6 and O8 have 1 B at 1.38 Å and 3 Bi at 2.50 to 2.80 Å. O7 has 1 B at 1.40 Å and 3 Bi (1 at 2.36, 1 at 2.86 and 1 at 2.95 Å). O9 has 3 Bi (1 at 2.20, 1 at 2.26 and 1 at 2.38 Å). The shortest Bi–B distance is 2.89 Å and Bi–Bi 3.46 Å.", "Formation energy: −1.684 eV per atom, from rhombohedral Bi (space group R-3m), α-rhombohedral B (space group R-3m) and O₂ molecules.", "Magnetism: no moments survive from a start with parallel spins.", "Band gap (BLYP): 2.80 eV, direct, at Γ. Spin–orbit coupling, which is left out, may narrow this gap. In our tests on 266 insulators with bismuth, pooled over methods from PBE and r²SCAN to hybrids and G₀W₀, it took 0.45 eV off the gap in the median, and up to 1.7."]}, "run_times": {"this_calculation": ["The learned potential PET-MAD, first guess at the structure, which DFT may not use (60 atoms): 16 s on 4 vCPUs (AMD EPYC).", "BLYP single point, 2 runs (60 atoms): 26 s (12 k-points, spin-polarised) and 38 s (54 k-points) on 16 vCPUs (AMD EPYC).", "BLYP relaxation (60 atoms, 12 k-points, 13 steps): 25 s on 16 vCPUs (AMD EPYC).", "BLYP single point with band energies, 2 runs (60 atoms, 12 k-points): 24 s (bands at 5 k-points) and 35 s (bands at 51 k-points) on 16 vCPUs.", "Together these used 41 vCPU-minutes."]}}